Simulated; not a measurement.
{"formula": "CsYCdSe3", "space_group": "Cmcm", "property": "point defect", "of": {"defect": "Zr on Y's site"}, "method": {"name": "r²SCAN+rVV10 supercell at one k-point, searched from several starting structures in PBEsol, corrected for its size, and set against HSE06's band edges", "program": "VASP 6.6.1, with our DFT code for the band edges and the permittivity, and pydefect 0.10.1 for the correction"}, "notes": ["Charges from +1 to −3 were calculated, in a supercell of 48 atoms whose images lie 10.2 Å apart. There, at one mean-value k-point, away from Γ, VASP relaxed 23 defect structures with PBEsol, and then, with r²SCAN+rVV10, the best at each charge that the defect held. A relaxation stops, often at its first step in the second functional, once it is predicted to gain under 4 meV more in the first or 8 meV in the second, and that gain is counted. One that runs out of steps may have up to 50 meV left. The size correction (after Kumagai and Oba) uses a static permittivity of 7.0 to 13.3 by axis.", "Where Zr has a partly filled d or f shell, its levels are less sure, since r²SCAN misplaces such a shell.", "Each charge's spin was chosen at a k-point that splits degenerate levels, and in PBEsol unless another came close there, so a higher one may be the true one. Only the nearest neighbours are listed, so longer bonds may be left out. HSE06 often makes so wide a gap too narrow, by a few tenths of an eV or, in the widest, by over 2 eV, so levels may lie further from one edge or both than is given, and one just inside the true gap may be missed. The edges' error also passes into the formation energies of charged states, and of those with a shallow or localised carrier.", "The remaining notes are on the crystal's structure and ground state.", "The gap in r²SCAN+rVV10 is typically 20 to 30% too narrow, by our tests."], "structure": {"cell": {"a": 4.247, "b": 15.82, "c": 11.094}, "sites": [["Cs", "4c", 0, 0.2571, 0.25], ["Y", "4a", 0, 0, 0], ["Cd", "4c", 0, 0.5431, 0.25], ["Se", "4c", 0, 0.9407, 0.25], ["Se", "8f", 0, 0.379, 0.5444]], "relaxed_in": "r²SCAN+rVV10", "starting_structure": "a measured one from the Crystallography Open Database"}, "values": {"host_band_gap_eV": 3.14, "stable_charges": [1, 0, -1], "transition_levels": [{"charges": "+1/0", "above_valence_band_eV": 2.0, "below_conduction_band_eV": 1.14}, {"charges": "0/-1", "above_valence_band_eV": 2.87, "below_conduction_band_eV": 0.27}], "formation_energy_with_fermi_level_at_valence_band_top_eV": {"+1": -1.08, "0": 0.92, "-1": 3.79, "-2": 7.06, "-3": 10.67}, "formation_energy_with_fermi_level_in_mid_gap_eV": 0.49, "growth_for_these_energies": {"favours_the_defect": "most", "chemical_potentials_from_elements_at_0_K_eV": {"Zr": -1.98, "Y": -3.48}, "in_equilibrium_with": ["elemental Cd", "solid Cs₂Cd₃Se₄ (structure by analogy)", "solid CsZr₂Se₄ from our own calculations"]}, "unpaired_electrons": {"+1": 0, "0": 1, "-1": 2}, "capture_of_a_carrier": {"charge_before": 0, "captures": "hole", "zero_phonon_line_eV": 2.0, "relaxation_energy_eV": 0.41, "mean_phonon_energy_meV": 21, "huang_rhys_factor": 19.8, "classical_barrier_to_nonradiative_capture_eV": 1.53, "emission_peak_if_radiative_eV": 1.59, "emission_width_at_300_K_eV": 0.35}}, "ground_state": {"method": "r²SCAN+rVV10", "program": "our DFT code", "energy_above_hull_meV_per_atom": 0, "magnetic_order": "none"}, "notes_on_the_results": {"notes": ["Aligned by the mean electrostatic potential, HSE06's valence-band top lies 0.28 eV below r²SCAN+rVV10's, and its conduction-band bottom 0.19 eV above r²SCAN+rVV10's, whose gap is 2.66 eV with the supercell's settings. Unless it is said below, a deep level stays put while those edges move, so its depth changes by that edge's shift.", "At a charge of +1, it has 6 Se at 2.74 to 2.82 Å, where Y had 6 Se at 2.90 to 2.93 Å. At a charge of 0, with one unpaired electron and 92% of the atoms' spin on one Zr, it has 6 Se at 2.82 to 2.89 Å, where Y had 6 Se at 2.90 to 2.93 Å. At a charge of −1, with two unpaired electrons and 82% of the atoms' spin on one Zr, it has 6 Se at 2.90 Å and 2 Cd at 3.52 Å, where Y had 6 Se at 2.90 to 2.93 Å and 2 Cd at 3.56 Å.", "At a charge of −3 it or the atoms near it can rearrange, but the best such structure that was found misses being stable by 0.60 eV where it comes nearest: it has 2 Cd at 2.81 to 2.88 Å, 6 Se at 2.82 to 3.34 Å and 1 Y at 3.76 Å, where Y had 6 Se at 2.90 to 2.93 Å, and lies 0.5 Å off the site, and one Cd atom has moved 1.0 Å off its site.", "At a charge of 0 the defect can capture a hole from the valence-band top, which frees 2.00 eV. The atoms then move, by 2.5 amu^½ Å in mass-weighted distance, and give 0.41 eV to phonons, so the emission peaks at 1.59 eV. Of that relaxation, 0.18 eV is the correction for the cell's size, mostly for the ions' polarisation beyond it. The motion and its forces are only those within the cell. By the forces that set off that motion, the phonons' mean energy is 21 meV, and so the Huang–Rhys factor is 20. That makes the band 0.22 eV wide at half its height in the cold, and 0.35 eV at 300 K. The two states' parabolas cross 1.5 eV up, which is the classical barrier to capture without light. Any error in HSE06's gap passes into these energies. Stiff modes rule the phonons' mean energy, so the Huang–Rhys factor is a lower bound. In our tests in GaN, this method's emission peaks were 0.15 to 0.9 eV too low.", "With the Fermi level less than 1.08 eV above the valence-band top its energy is below zero, so it would form until it had pushed the Fermi level back."], "on_the_method": {"known_error": "Twenty donors' levels were 0.15 eV from measured ones on average, but the seven deeper than 0.1 eV were 0.4 off and the worst 1.4; formation energies were 0.5 eV off for Schottky and Frenkel pairs, nearly all in halides, and a like calculation of neutral oxygen vacancies was 0.8 eV off."}}, "run_times": {"this_property": ["Our DFT code, r²SCAN single point, 2 runs (12 atoms): 15 s (24 k-points) and 19 s (120 k-points) on 4 vCPUs (AMD EPYC).", "Our DFT code, r²SCAN single point with band energies (12 atoms, 24 k-points, bands at 49 k-points): 9 s on 16 vCPUs (Intel Xeon).", "Our DFT code, r²SCAN single point with band energies (12 atoms, 24 k-points, bands at 8 k-points): 12 s on 4 vCPUs (AMD EPYC).", "Our DFT code, HSE06 single point with band energies (12 atoms, 24 k-points, bands at 1 k-point): 77 s on 16 vCPUs (AMD EPYC).", "Our DFT code, r²SCAN single point with band energies (12 atoms, 81 k-points, bands at 4 k-points): 21 s on 4 vCPUs (Intel Xeon).", "Our DFT code, r²SCAN DFPT Γ-point phonons, permittivity and Born charges with their ground state (12 atoms, 40 k-points, further k-points of its own for the field's response): 59 s on 16 vCPUs (AMD EPYC).", "pydefect, finite-size charge corrections, 28 runs: 1 to 4 s each on 4 vCPUs, summing to 62 s.", "Its runs, timed or not, include those on the perfect crystal, and any on an element, but not those behind its hull of competing phases."]}}